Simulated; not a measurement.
{"material": "amorphous Sb₂₄As₁₇Se₅₁Te₈", "family": "infrared chalcogenide glasses", "design": {"base": "Se", "second": "Te", "second_percent": 8, "third": "As", "third_percent": 17, "fourth": "Sb", "fourth_percent": 24}, "nominal_atomic_percent": {"As": 17.0, "Sb": 24.0, "Se": 51.0, "Te": 8.0}, "method": "A learned potential (a NEP) cooled 6 melts of about 100 atoms (starting temperature 1200 K) at 0.7 K/ps, under 0.3 GPa, and another, PET-MAD, annealed them. r²SCAN+rVV10 then relaxed each glass's atoms and volume at 0 K. The melts were cooled under a load, which was chosen to bring six trial glasses near their measured densities. So fast a quench leaves more disorder than a real glass has, and the composition may really crystallise or unmix. VASP then calculated the cells in r²SCAN+rVV10 at one k-point, without spin. A cell counts as relaxed if no force is over 0.15 eV/Å. A learned potential proposes how the ions follow a strain or a field, and directions in which it slides are pinned. That can leave one cell's modulus a fifth too high. The moduli are Voigt's averages, an upper bound. Neighbours are counted within 0.4 Å of the sum of their covalent radii but not across four-membered rings, and their means are over the atoms. The mean bond length averages each kind of bond's median. The formation energy is from the elements' crystals and molecules, whose runs had their own cutoff and k-meshes, with no correction. The electrons' responses are plain r²SCAN's. The spectrum is of independent electrons on a finer mesh, with the empty bands raised by HSE06's shift. Tauc's line is fitted where α is 100,000 to 400,000 per cm. The index is at 1550 nm, from that spectrum alone. The index leaves out the defects' absorption, below the Tauc gap or under 0.25 eV in r²SCAN. A nearly gapless cell's index can be a fifth from the others'.", "check_against_measurements": {"summary": "Against measurements on chalcogenide films and glasses, this method's mean error, and its root-mean-square error in a change, were: density 3% low and 4% (32 cases, and 1 with no value); Young's modulus 14% low and 20% (32 cases); index 7% high and 11% (18 cases); dielectric constant κ 4% high and 24% (8 cases, and 2 with no value); Tauc gap 22% low and 29% (27 cases). Over amorphous materials of all sorts, they were 1% high and 2% for 50 bond lengths, and 1% high and 13% for 53 coordination numbers. Between like materials the Tauc gap did no better than predicting no change. There were too few cases to judge dielectric constant κ. No formation energy or thermal conductivity was compared.", "properties": {"density": {"bar": "met", "least_change_taken_as_resolved": "10%"}, "Young's modulus": {"bar": "missed, with an error in a change of 20%, against a bar of 13% and 44% for predicting no change", "least_change_taken_as_resolved": "22%"}, "refractive index": {"bar": "missed, with an error in a change of 11%, against a bar of 3.5% and 22% for predicting no change", "least_change_taken_as_resolved": "13%"}, "mean bond length": {"bar": "missed, with an error in a change of 2.7% among films, against a bar of 2% and 22% for predicting no change", "least_change_taken_as_resolved": "4%"}, "mean coordination number": {"bar": "missed, with an error in a change of 13% (15% among films), against a bar of 10% and 69% for predicting no change", "least_change_taken_as_resolved": "17%"}}, "failed": {"Tauc gap, between like materials": "an error in a change of 29%, against a bar of 9% and 24% for predicting no change"}}, "density_g_per_cm3": {"mean": 5.026, "standard_error": 0.015, "cells": 6}, "youngs_modulus_gpa": null, "refractive_index": null, "static_dielectric_constant": {"mean": 19.19, "standard_error": 0.189, "cells": 2}, "tauc_gap_ev": {"mean": 1.248, "standard_error": 0.052, "cells": 4}, "mean_coordination": {"mean": 2.517, "standard_error": 0.02, "cells": 6}, "mean_bond_length_angstrom": {"mean": 2.594, "standard_error": 0.003, "cells": 6}, "formation_energy_ev_per_atom": {"mean": -0.102, "standard_error": 0.004, "cells": 6}, "reuss_lower_bound_on_youngs_modulus_gpa": null, "neighbours": {"As": {"As": {"number": 0.549, "median_distance_angstrom": 2.507}, "Sb": {"number": 0.078, "median_distance_angstrom": 2.728}, "Se": {"number": 2.0, "median_distance_angstrom": 2.425}, "Te": {"number": 0.431, "median_distance_angstrom": 2.654}}, "Sb": {"As": {"number": 0.056, "median_distance_angstrom": 2.728}, "Se": {"number": 2.861, "median_distance_angstrom": 2.642}, "Te": {"number": 0.285, "median_distance_angstrom": 2.886}}, "Se": {"As": {"number": 0.667, "median_distance_angstrom": 2.425}, "Sb": {"number": 1.346, "median_distance_angstrom": 2.642}, "Te": {"number": 0.042, "median_distance_angstrom": 2.6}}, "Te": {"As": {"number": 0.917, "median_distance_angstrom": 2.654}, "Sb": {"number": 0.854, "median_distance_angstrom": 2.886}, "Se": {"number": 0.271, "median_distance_angstrom": 2.6}, "Te": {"number": 0.208, "median_distance_angstrom": 2.822}}}, "spectrum": {"note": "Near and below the gap it includes the defect states that so fast a quench leaves. There one cell's transition can dominate, and so coarse a mesh can exaggerate it. Points that those lowest transitions dominate are left out.", "photon_energy_ev": [0.2, 1.2, 1.7, 2.2, 2.7, 3.2, 3.7, 4.2], "epsilon_2": [0.0, 0.765, 2.985, 7.661, 11.73, 13.314, 13.546, 12.641]}, "each_cells_hse06_gap_between_levels_at_gamma_ev": [0.57, 1.395, 0.51, 1.4], "hse06_shift_of_the_spectrum_ev": 0.381, "each_cells_refractive_index": [null, 3.276, 3.38, 3.237], "notes_on_the_results": {"why_null": "Values of refractive_index and each_cells_refractive_index that aren't known to be sound are left out. Values of youngs_modulus_gpa and reuss_lower_bound_on_youngs_modulus_gpa that aren't known to be sound are left out.", "remarks": ["Cell 1 gave no response to a field. Its gap in r²SCAN is under 0.25 eV on the spectrum's finer mesh, which is too narrow for a finite field, and its response is left out.", "Cell 3 gave no response to a field. Its gap in r²SCAN is under 0.25 eV, which is too narrow for a finite field.", "HSE06's highest filled and lowest empty levels at Γ may be a defect's.", "HSE06's shift is how much further apart it puts the six levels on each side of the gap, on average, than r²SCAN does.", "Tauc's line is fitted to the cells' mean r²SCAN spectrum of independent electrons, raised by HSE06's shift, where α is 100,000 to 400,000 cm⁻¹.", "The cells that have a spectrum have a mean density of 5.039 g/cm³."]}, "run_times": ["melt and quench on a learned NEP in LAMMPS, and an anneal on PET-MAD-S 1.6, 6 runs (98 to 102 atoms): 1,214 to 1,336 s each on 4 vCPUs (AMD EPYC).", "r²SCAN+rVV10 relaxation in VASP, 6 runs (98 to 102 atoms): 803 to 1,236 s each on 16 vCPUs (AMD EPYC, Intel Xeon).", "r²SCAN response to a field in VASP, 3 runs (98 to 102 atoms): 1,135 to 1,690 s each on 16 vCPUs (Intel Xeon).", "r²SCAN+rVV10 force constants in VASP, 3 runs (98 to 102 atoms): 467 to 729 s each on 16 vCPUs (AMD EPYC, Intel Xeon).", "r²SCAN+rVV10 elastic constants in VASP, 6 runs (98 to 102 atoms): 651 to 1,249 s each on 16 vCPUs (AMD EPYC, Intel Xeon).", "HSE06 levels in VASP, 4 runs (98 to 102 atoms): 177 to 224 s each on 16 vCPUs (AMD EPYC, Intel Xeon).", "r²SCAN optical spectrum in VASP, 4 runs (98 to 102 atoms): 399 to 618 s each on 16 vCPUs (AMD EPYC, Intel Xeon).", "r²SCAN response to a field in VASP, with no result: 157 s on 16 vCPUs (Intel Xeon)."]}